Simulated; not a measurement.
{"formula": "Li4ZrS4", "space_group": "C2/m", "property": "relaxed structure and formation energy", "method": {"name": "r²SCAN", "program": "dft", "known_error": "On compounds other than oxides and halides in our tests, it missed measured formation enthalpies by 0.06 eV per atom and volumes by 1.6% on average. Its competing phases and elements may have used any of our builds. Put on one zero, their energies agreed within 0.13 meV per atom in nine of ten, but about one magnetic run in fifty ended in another state."}, "notes": ["A learned potential took the relaxation's first steps, and DFT finished it. No distortion of lower symmetry was looked for, except any that an order of spins or orbitals brings, so the crystal may be unstable against one.", "The hull is built from a list of measured and predicted phases of these elements, in the same method. Most of those were relaxed by a learned potential and then loosely by DFT, which in a few left the potential's cell as it was.", "In our tests the cohesive energies of 22 transition metals missed by 0.4 eV per atom on average, and a compound carries its elements' errors in proportion.", "A label such as Li1 counts that element's sites, in the structure's order.", "The formation energy is relative to bcc Li, ω-Zr (lower in r²SCAN than its usual form) and orthorhombic S₈.", "Our list of phases has no other structure of this formula, so none was compared.", "The gap in r²SCAN is typically 20 to 30% too narrow, by our tests."], "structure": {"cell": {"a": 12.435, "b": 3.734, "c": 9.197, "beta": 125.78}, "sites": [["Li", "4i", 0.2074, 0, 0.8168], ["Li", "4i", 0.35, 0, 0.6231], ["Zr", "2a", 0, 0, 0], ["S", "4i", 0.2299, 0, 0.2991], ["S", "4i", 0.4231, 0, 0.1169]], "relaxed_in": "r²SCAN", "before_relaxation": {"source": "a calculated one from the Alexandria database", "space_group": "C2/m", "cell": {"a": 12.495, "b": 3.742, "c": 9.197, "beta": 125.42}, "sites": [["Li", "4i", 0.2092, 0, 0.8205], ["Li", "4i", 0.3505, 0, 0.6233], ["Zr", "2a", 0, 0, 0], ["S", "4i", 0.2294, 0, 0.2979], ["S", "4i", 0.4234, 0, 0.1191]]}}, "values": {"formation_energy_eV_per_atom": -1.619, "energy_above_hull_meV_per_atom": 39, "cohesive_energy_eV_per_atom": 4.27, "band_gap_eV": 1.57, "gap_is_direct": true, "least_direct_gap_eV": 1.57, "density_g_per_cm3": 2.37, "volume_Å3_per_atom": 19.24, "magnetic_order": "none", "dimensions_of_bonding": 3, "is_polar": false, "nearest_neighbours_Å": {"Li–S": 2.41, "Zr–S": 2.56}, "neighbours": {"Li1": "5 S (1 at 2.48, 2 at 2.49 and 2 at 2.77 Å) [LiS₅ square pyramid]", "Li2": "4 S (3 at 2.41 and 1 at 2.43 Å) [LiS₄, with angles of 99, 101, 107 and 138°]", "Zr": "6 S (2 at 2.56 and 4 at 2.60 Å) [ZrS₆ octahedron]", "S1": "5 Li (2 at 2.41, 1 at 2.43 and 2 at 2.49 Å) and 1 Zr at 2.56 Å", "S2": "4 Li (1 at 2.41, 1 at 2.48 and 2 at 2.77 Å) and 2 Zr at 2.60 Å"}, "shortest_distances_of_other_pairs_Å": {"Li–Li": 2.87, "Li–Zr": 3.38, "Zr–Zr": 3.73}, "lowest_mixture_of_other_formulas": [{"formula": "Li2ZrS3", "space_group": "C2/m", "share_of_atoms": 0.667, "formation_energy_eV_per_atom": -1.732, "structure_is_by_analogy": true}, {"formula": "Li2S", "space_group": "Fm-3m", "share_of_atoms": 0.333, "formation_energy_eV_per_atom": -1.511, "structure_is_from": "the Materials Project"}], "energy_above_that_mixture_meV_per_atom": 39}, "notes_on_the_results": {"notes": ["Through its 5 S, Li1 shares edges with 5 Li and 3 Zr, and corners with 7 Li (Li–S–Li 106 to 174°) and 2 Zr. Through its 4 S, Li2 shares edges with 3 Li and 2 Zr, and corners with 9 Li (Li–S–Li 101 to 174°) and 1 Zr. Through its 6 S, Zr shares edges with 10 Li and 2 Zr, and corners with 6 Li.", "The relaxed crystal is itself among the listed phases, one from Alexandria.", "No moments survive from a start with parallel spins.", "The band gap is direct, at the zone-boundary point k = (1, 0, −0.5). Here k is in the reciprocal axes of the conventional cell."]}, "run_times": {"relaxation_and_ground_state": ["The learned potential PET-MAD, first guess at the structure, which DFT may not use (9 atoms): 9 s on 4 vCPUs (AMD EPYC).", "r²SCAN single point, 2 runs (9 atoms): 6 s (240 k-points) and 9 s (60 k-points, spin-polarised) on 4 vCPUs.", "r²SCAN relaxation (9 atoms, 60 k-points, 5 steps): 11 s on 4 vCPUs (Intel Xeon).", "r²SCAN single point with band energies, 3 runs (9 atoms, 60 k-points): from 4 s (bands at 26 k-points) to 7 s (bands at 115 k-points) on 4 vCPUs, summing to 16 s.", "Together these used 3.4 vCPU-minutes."]}}